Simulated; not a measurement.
{"reaction": "MgCl(SMe) → MgCl + SMe", "what": "Loss of SMe from chloro(methanethiolato)magnesium as a radical, in the gas", "ligands": {"SMe": "methanethiolato"}, "about": "Each species is calculated as one uncharged molecule in vacuum, in its lowest form found, whatever its form in a real solid, liquid or vapour. Molecules are chosen to fill series, and some have never been made.", "series": ["Loss of SMe from MCl(SMe) as a radical, in the gas", "Loss of X from MgClX as a radical, in the gas", "Loss of SMe from Mg(SMe)Z as a radical, in the gas"], "method": {"program": "The DFT code, in Gaussian basis sets, with all electrons and scalar relativity (X2C).", "structures": "Shapes, conformers and spins were searched with the learned potential OrbMol-v2. The lowest few of each spin were then relaxed in PBE0-D3(BJ), which also gave the harmonic vibrations. That used x2c-TZVPPall on C and H, and the energies' basis on other atoms.", "energies": "Single points on those structures, each with a search for lower electronic states, in x2c-TZVPPall (quadruple zeta from K on) with added diffuse functions, and with no counterpoise correction. Open shells are unrestricted, and so is a singlet where that lowers it. Each species has the spin that is lowest in ωB97M-V, which is the main method. ωB97M(2) is a double hybrid.", "CCSD(T)": "On restricted Hartree–Fock orbitals, in x2c-TZVPPall, plus MP2's change on going to x2c-QZVPPall with added diffuse functions. Hf to Hg instead have cc-pwCVTZ-PP and cc-pwCVQZ-PP, with core potentials. The valence is correlated, with any shells just under it, and the rest is frozen. It isn't extrapolated to a complete basis.", "thermal_terms": "An ideal gas at 1 bar, of rigid rotors with PBE0-D3(BJ)'s unscaled harmonic vibrations. The entropy of modes under about 100 cm⁻¹ is damped by Grimme's formula. Only one conformer counts, so entropies and free energies of floppy molecules are rough. All the methods share these terms, and the spin–orbit shift.", "charges_and_bond_orders": "Intrinsic charges and spin populations come from the DFT code's own form of intrinsic atomic orbitals, and bond orders are Wiberg–Mayer indices in similar orbitals.", "spin_orbit_coupling": "Only degenerate radicals' first-order lowering is counted, from their PBE0 orbitals, or for a free atom from the DFT code's built-in PBE atom."}, "check_against_measurements": "This reaction counts as unchecked, as the check had too few cases like it. On 36 measured main-group bond enthalpies (nearly all to H, halogens or alkyls, and none of them to Ga or In), ωB97M-V is off by a mean of 10 kJ/mol (3.1%), and passes the marks that were set beforehand.", "check_of_the_search": "Of 139 random reactions that were searched again, with 2.5 times the effort and other random starts, 0 of 263 species and 2 of 32 saddles came out over 4 kJ/mol lower. The largest fall in a barrier was 41 kJ/mol (13%). The reaction enthalpies moved by a mean of 0.1 kJ/mol (0.04%). That leaves out 1 whose repeat hadn't ended.", "products_less_reactants": {"enthalpy_at_298_K_kJ_per_mol": {"ωB97M-V": 311.8, "PBE0-D3(BJ)": 293.6, "r²SCAN-D4": 291.9, "ωB97M(2)": 295.7, "CCSD(T)": 306.4}, "agreement": "The 5 values agree on its sign. They span 20 kJ/mol, or 6% of ωB97M-V's.", "its_parts_kJ_per_mol": {"ωB97M-V electronic energy": 322.2, "spin–orbit shift": -2.2, "PBE0-D3(BJ) zero-point energy": -9.4, "heating to 298 K": 1.2}, "PBE0-D3(BJ)_entropy_at_298_K_J_per_mol_K": 135, "ωB97M-V_Gibbs_energy_at_1_bar_kJ_per_mol": {"298 K": 272, "500 K": 242, "700 K": 213}, "D3(BJ)_dispersion's_part_of_PBE0's_value_kJ_per_mol": 5.0}, "the_broken_bond_in_PBE0-D3(BJ)": {"ligand": "SMe", "distances_Å": {"Mg–S": 2.275}, "bond_order": 0.51, "relaxed_force_constant_N_per_m": 170, "ligand's_intrinsic_charge_e": -0.71, "ligand's_Bader_charge_e": -0.78, "electronic_energy_to_part_the_unrelaxed_fragments_kJ_per_mol": 306, "their_relaxation_afterwards_kJ_per_mol": {"the rest": -1, "the ligand": -2}}, "ceilings_on_the_rate": {"method": "A rough ceiling, as no path was searched: the equilibrium constant, times the rate at which the two products would rejoin if every collision of hard spheres 5 Å across did so, and at most kT/h. A barrier to rejoining, a change of spin or the need to line up makes the real rate lower, perhaps by powers of ten. It's the forward rate alone, in the high-pressure limit, so a small molecule at a reactor's pressure can be far slower, and a surface far faster. The rates aren't checked against measurements, and an error of 10 kJ/mol changes one 8-fold at 300 °C. The methods share their entropies, whose error can be tenfold too, and isn't in the spread.", "200 °C": {"log10_of_the_rate_per_s": {"ωB97M-V": -17.3, "PBE0-D3(BJ)": -15.3, "r²SCAN-D4": -15.1, "ωB97M(2)": -15.5, "CCSD(T)": -16.7}, "spread_across_methods_in_powers_of_ten": 2.2, "in_ωB97M-V": {"set_by": "the products' parting", "ΔH_kJ_per_mol": 311, "log10_of_the_prefactor_of_exp(−ΔH/RT)_per_s": 17.0}}, "300 °C": {"log10_of_the_rate_per_s": {"ωB97M-V": -11.3, "PBE0-D3(BJ)": -9.6, "r²SCAN-D4": -9.5, "ωB97M(2)": -9.8, "CCSD(T)": -10.8}, "spread_across_methods_in_powers_of_ten": 1.8, "in_ωB97M-V": {"set_by": "the products' parting", "ΔH_kJ_per_mol": 310, "log10_of_the_prefactor_of_exp(−ΔH/RT)_per_s": 17.0}}, "400 °C": {"log10_of_the_rate_per_s": {"ωB97M-V": -7.0, "PBE0-D3(BJ)": -5.6, "r²SCAN-D4": -5.5, "ωB97M(2)": -5.8, "CCSD(T)": -6.6}, "spread_across_methods_in_powers_of_ten": 1.5, "in_ωB97M-V": {"set_by": "the products' parting", "ΔH_kJ_per_mol": 310, "log10_of_the_prefactor_of_exp(−ΔH/RT)_per_s": 17.0}}}, "species": [{"species": "MgCl(SMe)", "name": "chloro(methanethiolato)magnesium", "formula": "CH3ClMgS", "spin": "singlet", "starts_relaxed": {"by the learned potential": 32, "by DFT, until clearly higher": 3}, "in_PBE0-D3(BJ)": {"bonds_to_the_centre": [{"ligand": "Cl", "count": 1, "distances_Å": {"Mg–Cl": 2.18}, "bond_order": 0.36, "relaxed_force_constant_N_per_m": 200, "ligand's_intrinsic_charge_e": -0.81}, {"ligand": "SMe", "count": 1, "distances_Å": {"Mg–S": 2.275}, "bond_order": 0.51, "relaxed_force_constant_N_per_m": 170, "ligand's_intrinsic_charge_e": -0.71}], "angles_degrees": {"Cl–Mg–S": [179]}, "centre's_charge_e": {"intrinsic": 1.52, "Bader": 1.64}, "dipole_moment_D": 1.7, "highest_filled_level_eV": -6.81, "orbital_gap_eV": 5.26, "zero_point_energy_kJ_per_mol": 105.4, "entropy_at_298_K_J_per_mol_K": 343, "strongest_harmonic_infrared_bands_[cm⁻¹,km/mol]": [[115, 42], [167, 30], [584, 144], [1348, 13], [3064, 29]], "atoms_Å": "Mg 0.000 0.000 0.000; Cl -0.527 1.169 -1.763; C 1.983 -0.270 2.524; S 0.572 -1.211 1.839; H 1.695 0.737 2.819; H 2.819 -0.226 1.828; H 2.310 -0.805 3.414"}}, {"species": "MgCl", "name": "magnesium monochloride", "formula": "ClMg", "spin": "doublet", "⟨S²⟩_in_ωB97M-V": 0.751, "starts_relaxed": {"by the learned potential": 8, "by DFT, until clearly higher": 1}, "in_PBE0-D3(BJ)": {"bonds_to_the_centre": [{"ligand": "Cl", "count": 1, "distances_Å": {"Mg–Cl": 2.211}, "bond_order": 0.33, "relaxed_force_constant_N_per_m": 173, "ligand's_intrinsic_charge_e": -0.87}], "centre's_charge_e": {"intrinsic": 0.87, "Bader": 0.87}, "centre's_intrinsic_spin_population": 0.88, "dipole_moment_D": 3.41, "highest_filled_level_eV": -5.79, "orbital_gap_eV": 2.95, "zero_point_energy_kJ_per_mol": 2.7, "entropy_at_298_K_J_per_mol_K": 234, "strongest_harmonic_infrared_bands_[cm⁻¹,km/mol]": [[452, 73]], "atoms_Å": "Mg 0.000 0.000 0.000; Cl 0.024 0.766 2.074"}}, {"species": "SMe", "name": "methanethiyl radical", "formula": "CH3S", "smiles": "C[S]", "spin": "doublet", "⟨S²⟩_in_ωB97M-V": 0.753}], "run_times": ["search over shapes, conformers and spins, with the learned potential OrbMol-v2, 3 runs (2 to 7 atoms): 11 to 26 s each on 4 vCPUs (AMD EPYC, Intel Xeon).", "PBE0-D3(BJ) relaxations and vibrations, in the DFT code, 3 runs (2 to 7 atoms): 16 to 99 s each on 4 vCPUs (AMD EPYC).", "single points in four functionals, with PBE0's charges and bond orders, in the DFT code, 3 runs (2 to 7 atoms): 14 to 54 s each on 4 vCPUs (AMD EPYC).", "CCSD(T) in a triple-zeta basis, and MP2 in a quadruple-zeta one, in the DFT code (7 atoms): 23 s on 8 vCPUs (AMD EPYC).", "CCSD(T) in a triple-zeta basis, and MP2 in a quadruple-zeta one, in the DFT code, 2 runs (2 to 5 atoms): 9 to 15 s each on 4 vCPUs (AMD EPYC).", "PBE0-D3(BJ) single points of the two unrelaxed fragments, in the DFT code (5 atoms): 9 s on 4 vCPUs (AMD EPYC)."]}